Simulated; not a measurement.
{"material": "amorphous SiO₂/largely crystalline HfO₂ with an oxide layer of 75% Eu and 25% Pr", "family": "dipole layers between amorphous silica and largely crystalline hafnia", "design": {"dopant": "Eu", "codopant": "Pr", "share": 25}, "added_cations_1e14_per_cm2": {"Eu": 5.44, "Pr": 1.81}, "method": "Learned potentials made this structure. NEP89 quenched the two films, and PET-MAD relaxed them, and then, with every mass set to 25 u, melted the middle of the stack at 5000 K, held it at 3200 K for 4.5 ps, cooled it to 1400 K in 9 ps and then to 100 K, and relaxed it. r²SCAN in VASP at 420 eV (PAW, Γ point, dipole correction) then relaxed it for up to 12 steps, towards 0.12 eV/Å. Atoms tagged 0 stayed where the potentials put them, and those tagged 2 moved as one body. A threshold shift is the vacuum step of a blank, which is the same stack with a layer of HfO₂, less this stack's. The learned potential is poor for open 4f shells, so it melted Y in place of Eu, and only the DFT relaxation tells the two apart. There Eu is trivalent, with its 4f electrons held in the core, so their levels are left out of the gap. The learned potential is poor for open 4f shells, so it melted La in place of Pr, and only the DFT relaxation tells the two apart. There Pr is trivalent, with its 4f electrons held in the core, so their levels are left out of the gap. Our DFT code has no PAW file of Eu, Gd or Yb with 4f in the core, so VASP calculated these cells. The undoped ones are our DFT code's.", "check_against_measurements": "This method missed its check: for six elements, differences between mean shifts were 0.32 V off, where 0.25 was allowed and predicting no change gives 0.44. That supports a large change's direction, and not its size. The other quantities are unchecked. No measured shift was compared for Eu. No measured shift was compared for Pr.", "limits": "There is no silicon channel, gate metal or fixed charge, and the layer was put at the interface by hand. The potentials have no explicit long-range electrostatics. PET-MAD's energies favour large dipoles more than r²SCAN's do, so it probably exaggerates differences between layers. The slab's free faces can set its gap. The melt's height is fixed by an assumed volume for each oxide, which the added thickness mostly repeats.", "note": "This is one small glass. Its step scatters from glass to glass by 0.6 to 1.2 V, depending on the layer, so only the mean of many is a prediction. A state's shares are of its weight inside VASP's PAW spheres, and another division would give other shares.", "caution": "Some of these results are doubtful; see the notes after them.", "zero_of_the_shifts": "The blank only adds HfO₂ to HfO₂, which should shift nothing, yet its vacuum step lies 0.26 ± 0.05 V from that of the stack with no layer, for an unknown cause. So the zero of these shifts is unsure by about that much, and those from the blank were mostly more negative than the measured ones.", "threshold_shift_of_all_cells_V": {"mean": -0.383, "standard_error": 0.066, "cells": 128, "mean_from_the_stack_with_no_layer": -0.118}, "r2SCAN": {"vacuum_step_hafnia_less_silica_eV": -0.57, "slab_gap_eV": 3.756, "highest_filled_state_shares": {"O": 0.82, "Si": 0.0, "Hf": 0.01, "Eu": 0.11, "Pr": 0.06}, "lowest_empty_state_shares": {"O": 0.14, "Si": 0.0, "Hf": 0.83, "Eu": 0.02, "Pr": 0.0}, "threshold_shift_V": -0.98, "largest_force_left_eV_per_angstrom": 0.092, "dopants": {"Eu": {"effective_coordination_number": 5.66, "oxygen_bond_angstrom": 2.3, "share_of_its_oxygens_on_Si": 0.41, "share_of_its_oxygens_on_Hf": 0.59}, "Pr": {"effective_coordination_number": 4.79, "oxygen_bond_angstrom": 2.363, "share_of_its_oxygens_on_Si": 0.27, "share_of_its_oxygens_on_Hf": 0.73}}, "Si_O_Si_bridges": 43, "oxygens_on_one_Si": 10, "O_O_bonds": 0}, "structure_from_the_learned_potentials": {"cell_angstrom": [10.5, 10.5, 30.0], "elements": "O O Si O O O O O O O Si O O O Si Si O O Si Si O O Si Si O O Si O Si Si O Si Si Si Si Si O Si Si O Si O Si O O O O O Si O O O O O O Si O O O O O O O Si O O Si O O O O O Hf O O Hf O O O O O Hf Hf Hf O Hf O O O O Hf O O O Hf O O Hf Hf O O O O O O O Hf O O O Hf Hf Hf O O O O O O O O Hf O O O Hf Hf Hf O Hf O Hf O O Hf O O O O Hf Hf Hf O O O O Eu Eu O Eu O O Pr O O O Eu O Pr O O Eu O Eu", "tags": "01011101001011010000100101111100011100000000010100001111011111011111100021121221221111222221221111221121121221112112212122112112122221121122122111111111111111111111", "positions_angstrom": [[8.918, 8.432, 8.648], [3.489, 0.254, 12.615], [9.775, 1.052, 7.415], [9.8, 8.754, 11.049], [7.448, 7.684, 10.985], [5.561, 0.736, 11.299], [4.837, 8.443, 8.246], [9.804, 6.619, 13.296], [6.283, 1.078, 8.862], [0.777, 1.049, 6.828], [6.387, 7.823, 12.231], [5.702, 6.305, 5.818], [0.679, 0.425, 11.426], [4.951, 6.389, 10.202], [7.134, 6.383, 6.69], [2.292, 6.736, 15.886], [3.78, 4.45, 5.563], [2.109, 9.531, 5.703], [1.842, 8.138, 6.544], [5.511, 2.351, 8.217], [6.841, 8.333, 13.672], [2.535, 3.349, 7.517], [4.111, 5.93, 6.214], [8.803, 3.437, 10.725], [6.579, 3.515, 7.994], [1.768, 8.028, 20.436], [0.472, 1.47, 10.196], [3.34, 5.537, 12.126], [10.331, 7.852, 14.171], [8.454, 8.683, 10.175], [4.159, 5.885, 7.838], [8.142, 3.76, 7.716], [2.794, 3.078, 9.086], [10.173, 9.86, 12.161], [2.263, 4.375, 11.733], [10.001, 5.033, 13.011], [8.94, 2.442, 7.115], [2.239, 0.499, 6.401], [9.228, 8.556, 7.058], [8.087, 7.658, 6.288], [5.133, 6.892, 8.681], [8.111, 5.044, 6.691], [3.501, 2.99, 6.252], [4.367, 2.756, 9.286], [4.866, 2.257, 6.742], [9.02, 0.13, 12.948], [2.849, 6.98, 5.895], [5.401, 3.993, 11.67], [3.508, 9.333, 8.576], [3.264, 0.193, 7.682], [6.653, 6.576, 8.233], [2.259, 8.384, 8.113], [7.741, 10.121, 10.312], [10.272, 2.768, 10.839], [2.566, 2.981, 12.483], [4.335, 10.066, 11.47], [0.204, 7.961, 6.601], [2.375, 4.263, 10.091], [7.666, 2.261, 10.864], [5.778, 6.357, 12.636], [5.136, 8.721, 11.743], [0.949, 7.476, 15.289], [8.663, 4.085, 9.227], [6.884, 0.947, 10.347], [3.51, 9.81, 10.103], [8.773, 4.412, 12.057], [4.868, 5.485, 11.573], [1.897, 1.8, 9.551], [10.124, 4.18, 14.41], [9.102, 10.183, 6.806], [2.8, 1.732, 5.47], [9.939, 0.973, 9.035], [10.399, 8.032, 24.103], [3.11, 10.265, 18.581], [1.263, 2.461, 16.393], [6.898, 2.784, 24.106], [3.756, 4.998, 18.719], [1.652, 4.078, 24.478], [3.399, 1.309, 22.716], [5.287, 5.344, 20.903], [10.397, 9.284, 22.52], [3.399, 2.783, 24.104], [5.718, 6.63, 19.238], [1.985, 1.325, 17.962], [1.843, 2.762, 19.57], [6.938, 3.83, 20.403], [8.649, 1.639, 24.53], [3.399, 6.56, 22.718], [6.9, 6.559, 22.718], [8.647, 9.328, 24.478], [8.649, 5.447, 23.005], [5.148, 2.926, 19.947], [10.4, 6.562, 22.714], [1.648, 1.637, 24.528], [0.319, 4.115, 16.42], [5.355, 4.429, 15.829], [9.109, 3.206, 16.914], [10.284, 3.984, 20.247], [3.399, 8.033, 24.105], [5.148, 1.637, 24.529], [1.719, 0.152, 20.917], [10.369, 7.994, 18.612], [10.398, 1.31, 22.717], [0.219, 4.939, 18.469], [7.207, 0.149, 18.644], [5.149, 6.887, 24.53], [3.377, 3.886, 20.328], [6.898, 9.283, 22.521], [10.398, 4.034, 22.523], [6.645, 4.796, 18.676], [6.902, 9.693, 20.318], [8.486, 1.48, 17.928], [6.9, 8.032, 24.105], [8.632, 10.439, 20.938], [3.657, 7.34, 15.326], [5.144, 4.078, 24.478], [8.645, 4.079, 24.48], [1.569, 5.197, 20.745], [6.899, 1.31, 22.718], [5.497, 9.924, 16.001], [8.651, 6.887, 24.53], [5.149, 0.197, 23.005], [6.578, 2.337, 17.093], [1.778, 10.4, 16.282], [3.398, 4.033, 22.52], [5.15, 1.319, 15.975], [5.102, 3.817, 17.659], [1.647, 0.197, 23.002], [3.873, 2.178, 17.44], [5.148, 5.447, 23.006], [5.148, 9.327, 24.478], [8.647, 0.198, 23.005], [6.898, 4.032, 22.522], [8.652, 2.751, 19.734], [3.298, 9.449, 20.432], [1.647, 9.328, 24.476], [8.71, 5.068, 20.85], [7.119, 7.807, 19.881], [3.399, 9.282, 22.521], [10.399, 2.783, 24.106], [1.307, 6.691, 19.081], [1.648, 5.448, 23.006], [1.647, 6.887, 24.53], [8.838, 0.394, 16.286], [10.475, 0.564, 18.445], [2.278, 7.314, 17.448], [10.43, 9.362, 16.818], [4.1, 8.706, 17.202], [0.831, 4.97, 12.13], [5.884, 6.567, 15.156], [5.092, 10.387, 20.895], [0.573, 9.031, 13.265], [1.75, 1.142, 14.205], [7.735, 5.668, 15.048], [3.706, 1.858, 14.732], [1.97, 5.187, 15.932], [4.691, 2.282, 12.789], [4.309, 8.027, 19.399], [7.664, 3.589, 15.088], [9.233, 8.569, 15.09], [6.345, 1.595, 14.318], [10.498, 9.538, 20.267], [5.657, 7.122, 17.292], [7.657, 10.128, 14.589]]}, "structure_after_r2SCAN": {"cell_angstrom": [10.5, 10.5, 30.0], "elements": "O O Si O O O O O O O Si O O O Si Si O O Si Si O O Si Si O O Si O Si Si O Si Si Si Si Si O Si Si O Si O Si O O O O O Si O O O O O O Si O O O O O O O Si O O Si O O O O O Hf O O Hf O O O O O Hf Hf Hf O Hf O O O O Hf O O O Hf O O Hf Hf O O O O O O O Hf O O O Hf Hf Hf O O O O O O O O Hf O O O Hf Hf Hf O Hf O Hf O O Hf O O O O Hf Hf Hf O O O O Eu Eu O Eu O O Pr O O O Eu O Pr O O Eu O Eu", "tags": "01011101001011010000100101111100011100000000010100001111011111011111100021121221221111222221221111221121121221112112212122112112122221121122122111111111111111111111", "positions_angstrom": [[8.918, 8.432, 8.648], [3.523, 0.313, 12.607], [9.775, 1.052, 7.415], [9.842, 8.788, 11.05], [7.453, 7.729, 10.925], [5.604, 0.716, 11.282], [4.837, 8.443, 8.246], [9.987, 6.72, 13.249], [6.283, 1.078, 8.862], [0.777, 1.049, 6.828], [6.439, 7.898, 12.199], [5.702, 6.305, 5.818], [0.76, 0.456, 11.381], [4.907, 6.502, 10.206], [7.134, 6.383, 6.69], [2.528, 6.92, 15.738], [3.78, 4.45, 5.563], [2.109, 9.531, 5.703], [1.842, 8.138, 6.544], [5.511, 2.351, 8.217], [6.996, 8.424, 13.592], [2.535, 3.349, 7.517], [4.111, 5.93, 6.214], [8.806, 3.472, 10.738], [6.579, 3.515, 7.994], [2.234, 8.254, 20.256], [0.476, 1.497, 10.178], [3.384, 5.569, 12.13], [10.461, 7.954, 14.145], [8.499, 8.718, 10.171], [4.159, 5.885, 7.838], [8.142, 3.76, 7.716], [2.794, 3.078, 9.086], [10.241, 9.928, 12.126], [2.295, 4.432, 11.686], [10.08, 5.122, 12.97], [8.94, 2.442, 7.115], [2.239, 0.499, 6.401], [9.228, 8.556, 7.058], [8.087, 7.658, 6.288], [5.133, 6.892, 8.681], [8.111, 5.044, 6.691], [3.501, 2.99, 6.252], [4.367, 2.756, 9.286], [4.866, 2.257, 6.742], [9.091, 0.242, 12.86], [2.849, 6.98, 5.895], [5.49, 4.117, 11.509], [3.508, 9.333, 8.576], [3.264, 0.193, 7.682], [6.653, 6.576, 8.233], [2.259, 8.384, 8.113], [7.814, 10.17, 10.287], [10.268, 2.782, 10.83], [2.597, 3.03, 12.418], [4.346, 10.089, 11.468], [0.204, 7.961, 6.601], [2.407, 4.305, 10.049], [7.656, 2.299, 10.874], [5.833, 6.431, 12.6], [5.138, 8.748, 11.773], [1.144, 7.664, 15.228], [8.663, 4.085, 9.227], [6.92, 0.963, 10.336], [3.523, 9.818, 10.102], [8.821, 4.472, 12.057], [4.9, 5.58, 11.548], [1.895, 1.817, 9.525], [10.328, 4.227, 14.329], [9.102, 10.183, 6.806], [2.8, 1.732, 5.47], [9.939, 0.973, 9.035], [10.794, 8.319, 23.967], [3.411, 10.505, 18.473], [1.536, 2.659, 16.331], [7.294, 3.071, 23.97], [4.094, 5.23, 18.625], [2.047, 4.364, 24.341], [3.794, 1.596, 22.58], [5.72, 5.651, 20.772], [10.792, 9.57, 22.384], [3.794, 3.07, 23.968], [6.152, 6.92, 19.104], [2.304, 1.568, 17.885], [2.199, 2.996, 19.48], [7.314, 4.137, 20.293], [9.044, 1.925, 24.394], [3.794, 6.846, 22.582], [7.295, 6.846, 22.581], [9.042, 9.614, 24.342], [9.044, 5.733, 22.869], [5.523, 3.226, 19.819], [10.795, 6.848, 22.578], [2.043, 1.923, 24.392], [0.596, 4.305, 16.328], [5.649, 4.438, 15.742], [9.408, 3.426, 16.87], [10.63, 4.214, 20.14], [3.794, 8.32, 23.969], [5.544, 1.924, 24.393], [2.123, 0.406, 20.804], [10.71, 8.139, 18.54], [10.793, 1.597, 22.581], [0.593, 5.122, 18.351], [7.625, 0.283, 18.495], [5.544, 7.174, 24.394], [3.708, 4.134, 20.224], [7.293, 9.569, 22.385], [10.793, 4.321, 22.387], [7.012, 5.063, 18.552], [7.269, 9.922, 20.205], [8.837, 1.693, 17.848], [7.295, 8.318, 23.968], [8.971, 10.731, 20.819], [3.877, 7.539, 15.162], [5.54, 4.364, 24.342], [9.04, 4.366, 24.344], [1.945, 5.434, 20.633], [7.294, 1.596, 22.582], [5.741, 10.262, 15.888], [9.046, 7.173, 24.394], [5.544, 0.483, 22.869], [6.896, 2.51, 17.064], [2.099, 10.586, 16.187], [3.794, 4.32, 22.384], [5.369, 1.648, 15.88], [5.461, 4.015, 17.651], [2.043, 0.484, 22.866], [4.155, 2.444, 17.393], [5.544, 5.734, 22.869], [5.543, 9.614, 24.342], [9.042, 0.485, 22.869], [7.294, 4.319, 22.386], [9.008, 3.018, 19.626], [3.701, 9.713, 20.308], [2.042, 9.614, 24.34], [9.095, 5.336, 20.722], [7.577, 8.051, 19.745], [3.794, 9.568, 22.384], [10.794, 3.07, 23.97], [1.662, 6.884, 18.984], [2.043, 5.734, 22.869], [2.043, 7.173, 24.394], [9.178, 0.682, 16.143], [10.8, 0.828, 18.338], [2.564, 7.449, 17.315], [10.715, 9.533, 16.724], [4.37, 8.941, 17.044], [0.853, 5.034, 12.004], [6.142, 6.597, 15.058], [5.483, 10.68, 20.772], [0.662, 9.156, 13.241], [1.914, 1.282, 14.142], [8.047, 5.738, 14.878], [3.891, 2.058, 14.668], [2.192, 5.37, 15.703], [4.841, 2.397, 12.691], [4.795, 8.35, 19.292], [7.973, 3.624, 15.068], [9.367, 8.659, 15.081], [6.553, 1.847, 14.224], [10.859, 9.769, 20.142], [5.986, 7.336, 17.156], [7.782, 10.268, 14.599]]}, "notes_on_the_results": {"known_limit": "Where our DFT code holds a lanthanide's 4f shell in the core, it uses pslibrary's PAW files with an added f projector. That projector was set by agreement with VASP, so a repeat in VASP isn't wholly independent. "}, "run_times": ["melt and quench of 2 cells with the learned potential PET-MAD, 64 runs (164 atoms): 2,054 to 5,279 s each on 4 vCPUs (AMD EPYC, Intel Xeon).", "r²SCAN relaxation in VASP, 128 runs (164 atoms): 1,186 to 5,922 s each on 16 vCPUs (AMD EPYC, Intel Xeon).", "HSE06 single point in VASP, 4 runs (164 atoms): 1,214 to 2,394 s each on 16 vCPUs (AMD EPYC)."]}